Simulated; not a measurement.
{"formula": "Bi2Te", "space_group": "P-3m1", "property": "relaxed structure and formation energy", "method": {"name": "r²SCAN+rVV10", "program": "dft", "known_error": "On layered crystals in our tests, it missed measured formation enthalpies by 0.08 eV per atom and volumes by 1.9% on average. Its competing phases and elements may have used any of our builds. Put on one zero, their energies agreed within 0.13 meV per atom in nine of ten, but about one magnetic run in fifty ended in another state."}, "notes": ["A learned potential took the relaxation's first steps, and DFT finished it. No distortion of lower symmetry was looked for, except any that an order of spins or orbitals brings, so the crystal may be unstable against one.", "The hull is built from a list of measured and predicted phases of these elements, in the same method. Most of those were relaxed by a learned potential and then loosely by DFT, which in a few left the potential's cell as it was.", "Without spin–orbit coupling, which lowers free atoms of Tl, Pb, Bi and Po, the cohesive energy is too high.", "A label such as Bi1 counts that element's sites, in the structure's order.", "The formation energy is relative to rhombohedral Bi and trigonal Te."], "caution": "Some of these results are doubtful; see the notes after them.", "values": {"formation_energy_eV_per_atom": -0.152, "energy_above_hull_meV_per_atom": null, "cohesive_energy_eV_per_atom": 2.68, "band_gap_eV": 0.0, "states_at_fermi_level_per_eV_per_atom": 0.04, "unenhanced_sommerfeld_coefficient_mJ_per_K2_per_mol_of_atoms": 0.1, "density_g_per_cm3": 8.63, "volume_Å3_per_atom": 34.99, "magnetic_order": "none", "formation_energy_with_spin_orbit_eV_per_atom": -0.119, "band_gap_with_spin_orbit_eV": 0.0, "states_at_fermi_level_with_spin_orbit_per_eV_per_atom": null, "dimensions_of_bonding": 2, "is_polar": false, "nearest_neighbours_Å": {"Bi–Bi": 3.05, "Bi–Te": 3.08}, "neighbours": {"Bi1": "3 Bi at 3.05 Å and 3 Te at 3.62 Å", "Bi2": "6 Te (3 at 3.08 and 3 at 3.26 Å) [BiTe₆ octahedron, angles 87 to 93°]", "Bi3": "6 Bi (3 at 3.05 and 3 at 3.61 Å) [octahedron, uneven bonds, angles 77 to 94°]", "Te1": "6 Bi at 3.26 Å [TeBi₆ octahedron, angles 87 to 93°]", "Te2": "6 Bi (3 at 3.08 and 3 at 3.62 Å)"}, "lowest_mixture_of_other_formulas": null, "energy_above_that_mixture_meV_per_atom": null}, "structure": {"cell": {"a": 4.466, "c": 18.233}, "sites": [["Bi", "2c", 0, 0, 0.3412], ["Bi", "2d", "1/3", "2/3", 0.1091], ["Bi", "2d", "1/3", "2/3", 0.4308], ["Te", "1a", 0, 0, 0], ["Te", "2d", "1/3", "2/3", 0.7984]], "relaxed_in": "r²SCAN+rVV10", "before_relaxation": {"source": "a calculated one from the Alexandria database", "space_group": "P-3m1", "cell": {"a": 4.527, "c": 18.299}, "sites": [["Bi", "2c", 0, 0, 0.3403], ["Bi", "2d", "1/3", "2/3", 0.1092], ["Bi", "2d", "1/3", "2/3", 0.4309], ["Te", "1a", 0, 0, 0], ["Te", "2d", "1/3", "2/3", 0.7981]]}}, "notes_on_the_results": {"notes": ["The values with spin–orbit coupling rest on a further run, with no atom moved. All the others leave it out. In our tests on four compounds of Pb, formation energies lay 0.12 eV per atom below measured enthalpies on average without the coupling, and 0.03 below with it. Its states at the Fermi level have no value with spin–orbit coupling, since the further runs, on their own k-points, don't agree well enough with the ground state.", "The states at the Fermi level are averaged over about 0.1 eV. Its bands overlap so little that this average may be what gives it most of them, so they and the Sommerfeld coefficient are only rough.", "Through its 3 Te, Bi1 shares edges with 3 Bi, and corners with 9 Bi (Bi–Te–Bi 76 to 169°). Through its 6 Te, Bi2 shares edges with 12 Bi, and corners with 6 Bi (Bi–Te–Bi 169 to 180°).", "The strongest bonds, judged by their lengths, form layers, and the shortest contact between those is Bi–Bi at 3.61 Å.", "Learned potentials relaxed some other structures of this formula and put them higher, and DFT didn't calculate them. The nearest is in space group I-42d, and is estimated to lie about 70 meV per atom higher.", "The relaxed crystal is itself among the listed phases, one built by analogy with a form of Sb₂Te.", "No moments survive from a start with parallel spins.", "It has no gap, as the valence and conduction bands overlap, by at least 0.12 eV.", "With spin–orbit coupling it has no gap, as the valence and conduction bands overlap by at least 0.02 eV. Without it there is none, as they overlap by at least 0.12 eV. The two overlaps come from different k-points, so a change in them needn't all be the coupling's.", "Its bands, in r²SCAN+rVV10, touch or overlap only slightly, and that functional can close a real gap."]}, "run_times": {"relaxation_and_ground_state": ["The learned potential PET-MAD, first guess at the structure, which DFT may not use (9 atoms): 16 s on 4 vCPUs (AMD EPYC).", "r²SCAN+rVV10 single point, 3 runs (9 atoms): from 7 s (72 k-points, light settings) to 11 s (72 k-points, spin-polarised, light settings) on 4 vCPUs (AMD EPYC), summing to 28 s.", "r²SCAN+rVV10 relaxation, 2 runs (9 atoms): 8 s (162 k-points, 4 steps) and 13 s (98 k-points, 9 steps) on 16 vCPUs (AMD EPYC).", "r²SCAN+rVV10 single point with band energies, 5 runs (9 atoms, 98 k-points): from 6 s (bands at 44 k-points) to 15 s (bands at 314 k-points) on 16 vCPUs (AMD EPYC), summing to 52 s.", "r²SCAN+rVV10 single point with density of states (9 atoms, 98 k-points, 784-point k-mesh for the density of states): 12 s on 16 vCPUs (AMD EPYC).", "r²SCAN+rVV10+SOC single point with density of states (9 atoms, 98 k-points, 784-point k-mesh for the density of states): 85 s on 16 vCPUs (AMD EPYC).", "r²SCAN+rVV10+SOC single point with band energies (9 atoms, 98 k-points, bands at 10 k-points): 10 s on 16 vCPUs (AMD EPYC).", "Together these used 51 vCPU-minutes."]}}